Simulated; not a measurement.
{"material": "amorphous SiO₂/largely crystalline HfO₂ with an oxide layer of 50% C and 50% Dy", "family": "dipole layers between amorphous silica and largely crystalline hafnia", "design": {"dopant": "Dy", "codopant": "C", "share": 50}, "added_cations_1e14_per_cm2": {"C": 3.63, "Dy": 3.63}, "method": "Learned potentials made this structure. NEP89 quenched the two films, and PET-MAD relaxed them, and then, with every mass set to 25 u, melted the middle of the stack at 5000 K, held it at 3200 K for 4.5 ps, cooled it to 1400 K in 9 ps and then to 100 K, and relaxed it. r²SCAN in our DFT code at 500 eV (PAW, Γ point, dipole correction) then relaxed it for up to 12 steps, towards 0.12 eV/Å. Atoms tagged 0 stayed where the potentials put them, and those tagged 2 moved as one body. The undoped stacks' and crystalline oxides' values were calculated beforehand in our DFT code, with the same PAW files. A threshold shift is the vacuum step of a blank, which is the same stack with a layer of HfO₂, less this stack's. The learned potential is poor for open 4f shells, so it melted Y in place of Dy, and only the DFT relaxation tells the two apart. There Dy is trivalent, with its 4f electrons held in the core, so their levels are left out of the gap. In trials with C alone, no chain of bonds joined the silica to the hafnia in 12 of 16 cells. The shift of such a cell is that of two separate faces with the oxide between them, and not of a bonded gate stack. About half of the carbon was free CO₂.", "check_against_measurements": "This method missed its check: for six elements, differences between mean shifts were 0.32 V off, where 0.25 was allowed and predicting no change gives 0.44. That supports a large change's direction, and not its size. The other quantities are unchecked. No measured shift was compared for C. Measured with Dy alone, in other stacks: about −0.25 V from a 1 nm cap, of which an unknown share reached the interface (Van Elshocht et al., Journal of Vacuum Science and Technology B 27, 209, 2009).", "limits": "There is no silicon channel, gate metal or fixed charge, and the layer was put at the interface by hand. The potentials have no explicit long-range electrostatics. PET-MAD's energies favour large dipoles more than r²SCAN's do, so it probably exaggerates differences between layers. The slab's free faces can set its gap. The melt's height is fixed by an assumed volume for each oxide, which the added thickness mostly repeats.", "note": "This is one small glass. Its step scatters from glass to glass by 0.6 to 1.2 V, depending on the layer, so only the mean of many is a prediction. A state's shares are as our DFT code divides it among the atoms, and another division would give other shares.", "caution": "Some of these results are doubtful; see the notes after them.", "zero_of_the_shifts": "The blank only adds HfO₂ to HfO₂, which should shift nothing, yet its vacuum step lies 0.26 ± 0.05 V from that of the stack with no layer, for an unknown cause. So the zero of these shifts is unsure by about that much, and those from the blank were mostly more negative than the measured ones.", "threshold_shift_of_all_cells_V": {"mean": -0.302, "standard_error": 0.087, "cells": 124, "mean_from_the_stack_with_no_layer": -0.033}, "r2SCAN": {"vacuum_step_hafnia_less_silica_eV": -1.615, "slab_gap_eV": 4.303, "highest_filled_state_shares": {"O": 0.94, "Si": 0.0, "Hf": 0.03, "Dy": 0.02, "C": 0.0}, "lowest_empty_state_shares": {"O": 0.4, "Si": 0.0, "Hf": 0.6, "Dy": 0.0, "C": 0.0}, "threshold_shift_V": 0.044, "largest_force_left_eV_per_angstrom": 0.695, "dopants": {"C": {"effective_coordination_number": 2.47, "oxygen_bond_angstrom": 1.221, "share_of_its_oxygens_on_Si": 0.0, "share_of_its_oxygens_on_Hf": 0.5}, "Dy": {"effective_coordination_number": 4.8, "oxygen_bond_angstrom": 2.246, "share_of_its_oxygens_on_Si": 0.47, "share_of_its_oxygens_on_Hf": 0.47}}, "Si_O_Si_bridges": 44, "oxygens_on_one_Si": 8, "O_O_bonds": 0}, "structure_from_the_learned_potentials": {"cell_angstrom": [10.5, 10.5, 30.0], "elements": "O Si Si O O Si Si O O Si O O O O O O Si Si O O O O O Si O O O O O Si O O Si Si Si O O O O O Si O Si O O Si O Si O O O O O O Si Si Si O Si O Si O O O O O Si Si Si O O O O O O O Hf O O Hf Hf O Hf O Hf O O Hf O O O Hf O O Hf O Hf O O Hf O O O O Hf O O O Hf Hf O O O Hf O Hf O Hf O O O Hf O Hf O Hf O O O Hf O O Hf O O Hf O Hf O O O Hf O O Dy Dy Dy O C C O O O O C O O O O Dy C O O O O O", "tags": "0111011010010010000011001111000001011000110100110100011000110100110110001221211212112121121222211112112222122112222121112112211212111221221121221111111111111111111111", "positions_angstrom": [[3.617, 1.126, 7.486], [0.24, 0.786, 11.656], [7.89, 0.834, 11.995], [7.983, 0.901, 10.354], [2.63, 7.328, 5.659], [7.061, 5.634, 11.77], [3.139, 1.382, 11.586], [6.095, 4.151, 5.896], [7.458, 6.484, 13.122], [1.507, 3.139, 6.282], [9.418, 0.23, 6.113], [1.878, 8.454, 9.949], [2.141, 4.634, 6.043], [0.182, 6.115, 6.105], [6.056, 2.862, 10.251], [10.441, 2.784, 5.95], [6.279, 2.517, 6.087], [1.749, 6.162, 6.435], [7.219, 9.412, 6.965], [8.988, 1.961, 8.036], [3.63, 10.441, 12.1], [9.431, 1.244, 12.488], [2.459, 2.173, 5.385], [8.832, 9.543, 7.066], [6.202, 4.372, 12.354], [4.598, 8.275, 11.262], [8.326, 7.914, 10.687], [7.759, 0.456, 15.475], [9.32, 8.074, 6.67], [2.61, 7.685, 8.755], [4.846, 8.746, 6.426], [6.202, 2.205, 7.686], [6.778, 5.261, 6.887], [1.113, 8.266, 11.325], [9.443, 6.507, 7.041], [0.047, 1.155, 10.093], [6.757, 1.856, 12.534], [1.699, 2.822, 7.877], [9.465, 6.393, 8.673], [7.808, 2.2, 5.635], [7.909, 9.418, 15.951], [6.029, 6.253, 10.691], [3.26, 8.761, 6.203], [0.102, 6.988, 11.189], [5.09, 1.649, 5.37], [9.194, 1.832, 6.411], [2.982, 1.566, 9.978], [3.742, 8.861, 12.502], [9.324, 9.931, 8.564], [8.474, 5.339, 10.96], [3.969, 6.852, 9.069], [2.619, 8.9, 7.68], [6.53, 4.688, 8.387], [0.222, 9.592, 11.784], [5.764, 2.912, 11.83], [3.077, 2.262, 8.513], [6.088, 8.315, 7.332], [6.265, 6.781, 6.842], [9.189, 6.663, 10.257], [1.604, 1.479, 12.18], [3.602, 1.123, 5.855], [4.2, 2.513, 12.121], [8.343, 5.433, 6.542], [1.749, 6.509, 8.043], [4.272, 8.561, 13.96], [7.527, 9.916, 12.59], [5.746, 3.326, 8.764], [9.172, 0.891, 9.254], [5.186, 7.436, 10.034], [5.972, 8.356, 8.965], [3.092, 10.142, 5.352], [4.138, 3.494, 8.613], [3.498, 10.091, 16.863], [0.278, 7.942, 22.624], [0.326, 9.693, 24.579], [9.597, 9.926, 20.385], [1.692, 9.692, 23.104], [1.524, 0.618, 18.816], [7.074, 0.905, 19.186], [6.941, 2.685, 23.122], [0.254, 8.075, 20.56], [5.53, 0.94, 22.634], [7.927, 2.9, 19.296], [4.064, 6.048, 20.228], [9.533, 4.436, 24.214], [1.278, 4.88, 18.736], [8.385, 9.689, 24.644], [0.387, 4.332, 20.38], [9.214, 7.565, 19.381], [8.052, 4.435, 22.836], [4.332, 2.654, 20.385], [6.941, 6.186, 23.122], [3.128, 9.69, 24.638], [8.387, 6.189, 24.644], [1.692, 2.691, 23.101], [6.634, 7.938, 18.982], [5.217, 7.834, 20.423], [1.492, 2.723, 21.018], [3.972, 7.983, 18.537], [6.944, 9.687, 23.118], [1.6, 9.634, 20.97], [6.71, 9.586, 21.006], [5.571, 2.685, 24.595], [5.526, 4.434, 22.636], [1.691, 6.192, 23.104], [2.807, 7.942, 22.82], [1.337, 8.113, 18.857], [8.056, 7.937, 22.831], [9.531, 7.938, 24.214], [5.206, 4.408, 20.558], [6.627, 6.231, 20.961], [5.527, 7.931, 22.635], [8.386, 2.685, 24.648], [9.533, 0.938, 24.213], [5.572, 6.183, 24.595], [2.824, 9.668, 19.082], [0.276, 4.44, 22.623], [5.426, 0.993, 20.483], [8.692, 9.408, 17.433], [6.503, 8.628, 16.028], [0.328, 2.691, 24.58], [6.93, 2.224, 15.891], [6.782, 2.708, 21.019], [4.274, 4.439, 24.216], [5.57, 9.687, 24.585], [2.586, 6.331, 18.376], [1.904, 6.989, 16.651], [2.81, 0.939, 22.818], [9.757, 2.403, 19.849], [4.274, 7.938, 24.216], [8.473, 6.206, 17.127], [8.968, 4.764, 19.836], [0.529, 0.991, 20.432], [2.805, 4.444, 22.82], [0.327, 6.189, 24.581], [7.945, 9.546, 19.353], [0.28, 0.945, 22.622], [4.276, 0.938, 24.215], [7.589, 3.628, 14.764], [1.098, 6.238, 20.98], [8.058, 0.938, 22.828], [7.733, 6.152, 19.036], [3.129, 2.69, 24.631], [3.129, 6.192, 24.636], [4.445, 8.152, 16.009], [8.752, 8.308, 12.792], [7.447, 5.634, 15.216], [6.49, 4.476, 18.977], [1.167, 6.014, 13.865], [4.865, 4.857, 16.647], [5.136, 1.06, 16.428], [4.226, 9.712, 20.558], [5.385, 3.748, 16.395], [10.308, 4.393, 15.523], [0.123, 3.346, 15.928], [0.458, 2.319, 16.324], [4.388, 0.67, 18.516], [2.245, 8.126, 12.458], [2.078, 5.343, 13.668], [10.194, 7.635, 17.035], [4.377, 0.49, 17.227], [8.028, 2.748, 17.361], [5.307, 5.942, 16.026], [0.228, 6.684, 14.062], [8.992, 8.454, 15.133], [3.926, 4.996, 17.495]]}, "structure_after_r2SCAN": {"cell_angstrom": [10.5, 10.5, 30.0], "elements": "O Si Si O O Si Si O O Si O O O O O O Si Si O O O O O Si O O O O O Si O O Si Si Si O O O O O Si O Si O O Si O Si O O O O O O Si Si Si O Si O Si O O O O O Si Si Si O O O O O O O Hf O O Hf Hf O Hf O Hf O O Hf O O O Hf O O Hf O Hf O O Hf O O O O Hf O O O Hf Hf O O O Hf O Hf O Hf O O O Hf O Hf O Hf O O O Hf O O Hf O O Hf O Hf O O O Hf O O Dy Dy Dy O C C O O O O C O O O O Dy C O O O O O", "tags": "0111011010010010000011001111000001011000110100110100011000110100110110001221211212112121121222211112112222122112222121112112211212111221221121221111111111111111111111", "positions_angstrom": [[3.617, 1.126, 7.486], [0.235, 0.77, 11.651], [7.846, 0.879, 11.951], [7.968, 0.967, 10.322], [2.63, 7.328, 5.659], [7.039, 5.649, 11.742], [3.117, 1.381, 11.586], [6.095, 4.151, 5.896], [7.456, 6.589, 13.018], [1.507, 3.139, 6.282], [9.418, 0.23, 6.113], [1.85, 8.399, 9.965], [2.141, 4.634, 6.043], [0.182, 6.115, 6.105], [6.039, 2.872, 10.261], [10.441, 2.784, 5.95], [6.279, 2.517, 6.087], [1.749, 6.162, 6.435], [7.219, 9.412, 6.965], [8.988, 1.961, 8.036], [3.571, 10.425, 12.086], [9.401, 1.169, 12.481], [2.459, 2.173, 5.385], [8.832, 9.543, 7.066], [6.143, 4.424, 12.347], [4.561, 8.283, 11.223], [8.32, 7.92, 10.578], [7.966, 0.465, 15.244], [9.32, 8.074, 6.67], [2.61, 7.685, 8.755], [4.846, 8.746, 6.426], [6.202, 2.205, 7.686], [6.778, 5.261, 6.887], [1.111, 8.224, 11.358], [9.443, 6.507, 7.041], [0.041, 1.149, 10.093], [6.802, 1.966, 12.564], [1.699, 2.822, 7.877], [9.465, 6.393, 8.673], [7.808, 2.2, 5.635], [8.178, 9.43, 15.697], [6.015, 6.255, 10.657], [3.26, 8.761, 6.203], [0.053, 6.982, 11.256], [5.09, 1.649, 5.37], [9.194, 1.832, 6.411], [2.973, 1.571, 9.981], [3.733, 8.85, 12.482], [9.324, 9.931, 8.564], [8.445, 5.33, 10.94], [3.969, 6.852, 9.069], [2.619, 8.9, 7.68], [6.53, 4.688, 8.387], [0.24, 9.583, 11.764], [5.736, 2.951, 11.836], [3.077, 2.262, 8.513], [6.088, 8.315, 7.332], [6.265, 6.781, 6.842], [9.185, 6.641, 10.248], [1.58, 1.494, 12.184], [3.602, 1.123, 5.855], [4.191, 2.495, 12.136], [8.343, 5.433, 6.542], [1.749, 6.509, 8.043], [4.369, 8.539, 13.89], [7.356, 9.97, 12.46], [5.746, 3.326, 8.764], [9.174, 0.896, 9.245], [5.177, 7.441, 10.018], [5.972, 8.356, 8.965], [3.092, 10.142, 5.352], [4.138, 3.494, 8.613], [3.848, 10.135, 16.658], [0.685, 8.117, 22.34], [0.734, 9.868, 24.295], [10.03, 10.099, 20.077], [2.1, 9.866, 22.82], [1.971, 0.831, 18.553], [7.5, 1.049, 18.946], [7.349, 2.86, 22.838], [0.683, 8.259, 20.264], [5.937, 1.114, 22.35], [8.34, 3.049, 18.99], [4.475, 6.215, 20.089], [9.94, 4.61, 23.93], [1.556, 5.087, 18.413], [8.792, 9.864, 24.36], [0.772, 4.488, 20.087], [9.625, 7.728, 19.141], [8.46, 4.609, 22.552], [4.736, 2.81, 20.121], [7.349, 6.36, 22.838], [3.535, 9.864, 24.354], [8.794, 6.364, 24.36], [2.1, 2.865, 22.817], [7.044, 8.095, 18.73], [5.632, 8.033, 20.187], [1.892, 2.905, 20.736], [4.387, 8.137, 18.451], [7.352, 9.862, 22.834], [2.02, 9.802, 20.683], [7.123, 9.728, 20.736], [5.979, 2.86, 24.311], [5.933, 4.609, 22.352], [2.098, 6.366, 22.82], [3.215, 8.117, 22.536], [1.716, 8.291, 18.523], [8.463, 8.111, 22.547], [9.939, 8.113, 23.93], [5.627, 4.552, 20.262], [7.044, 6.396, 20.697], [5.934, 8.105, 22.351], [8.793, 2.859, 24.364], [9.941, 1.113, 23.929], [5.979, 6.358, 24.311], [3.235, 9.851, 18.834], [0.683, 4.615, 22.338], [5.831, 1.165, 20.201], [9.015, 9.455, 17.153], [6.87, 8.463, 15.751], [0.736, 2.866, 24.296], [7.21, 2.354, 15.605], [7.194, 2.888, 20.726], [4.682, 4.614, 23.932], [5.978, 9.862, 24.301], [3.022, 6.437, 18.36], [2.783, 7.031, 16.511], [3.217, 1.114, 22.534], [10.199, 2.577, 19.482], [4.682, 8.113, 23.932], [8.918, 6.312, 16.942], [9.356, 4.911, 19.644], [0.942, 1.178, 20.141], [3.213, 4.618, 22.536], [0.735, 6.364, 24.296], [8.35, 9.703, 19.095], [0.688, 1.12, 22.338], [4.683, 1.112, 23.931], [7.767, 3.92, 14.655], [1.598, 6.42, 20.64], [8.466, 1.112, 22.544], [8.148, 6.311, 18.85], [3.536, 2.865, 24.347], [3.536, 6.367, 24.351], [4.663, 8.104, 15.91], [8.672, 8.433, 12.625], [7.658, 5.953, 15.137], [6.94, 4.637, 18.694], [1.693, 5.87, 14.528], [5.2, 4.793, 16.713], [5.448, 1.078, 16.057], [4.638, 9.934, 20.322], [5.615, 3.651, 16.418], [10.901, 3.583, 15.408], [0.551, 2.446, 15.567], [0.714, 1.309, 15.714], [4.822, 0.808, 18.202], [2.239, 8.094, 12.495], [2.627, 5.301, 14.157], [10.516, 7.75, 16.795], [4.744, 0.554, 16.925], [8.363, 2.757, 17.076], [5.607, 5.867, 16.057], [0.685, 6.423, 14.8], [9.29, 8.478, 14.872], [4.387, 4.966, 17.686]]}, "notes_on_the_results": {"known_limit": "Where our DFT code holds a lanthanide's 4f shell in the core, it uses pslibrary's PAW files with an added f projector. That projector was set by agreement with VASP, so a repeat in VASP isn't wholly independent. "}, "run_times": ["melt and quench of 2 cells with the learned potential PET-MAD, 64 runs (166 atoms): 3,417 to 6,874 s each on 4 vCPUs (AMD EPYC, Intel Xeon).", "r²SCAN relaxation in our DFT code, 124 runs (166 atoms): 164 to 922 s each on 16 vCPUs (AMD EPYC, Intel Xeon).", "HSE06 single point in our DFT code, 4 runs (166 atoms): 474 to 797 s each on 16 vCPUs (AMD EPYC, Intel Xeon)."]}